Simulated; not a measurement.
{"formula": "LaMg2TaN4", "space_group": "Pmn2_1", "property": "shifts of the vibrations at Γ with pressure", "method": {"name": "harmonic modes at Γ, from force constants by perturbation theory in r²SCAN, in cells with 2% less and more volume, with the shape and atoms relaxed", "program": "The DFT code, with our own scripts for the modes and their slopes", "known_error": "In our tests on 14 insulators without moments, half of 62 measured slopes, all under 10 cm⁻¹ per GPa, were met within 0.4, and nine in ten within 1.1."}, "notes": ["A Grüneisen parameter is −d ln ν/d ln V, and a slope is that times the frequency over the bulk modulus, both at zero pressure and 0 K.", "In our tests, two codes' Grüneisen parameters differed by up to 0.15 for lines above 170 cm⁻¹, and mostly by up to 0.4 for those from 90 to 150, and none under 90 was compared. For a line near 90 cm⁻¹ that pressure softens fast, they were −5.9 and −4.4.", "Polar modes are taken at their transverse frequencies.", "The values leave out spin–orbit coupling.", "The remaining notes are on the crystal's structure and ground state.", "The gap in r²SCAN is typically 20 to 30% too narrow, by our tests."], "values": {"highest_mode_slope_cm-1_per_GPa": 5.5, "highest_mode_gruneisen_parameter": 0.72, "least_gruneisen_parameter_of_modes_from_50_cm-1": -0.7, "modes": [{"frequency_cm-1": 82, "symmetry": "A2", "allowed_in": "Raman", "gruneisen_parameter": 0.2, "slope_cm-1_per_GPa": 0.2, "kinetic_energy_and_motion": "La 61%, Ta 29%"}, {"frequency_cm-1": 100, "symmetry": "A1", "allowed_in": "Raman and infrared", "gruneisen_parameter": -0.7, "slope_cm-1_per_GPa": -0.6, "kinetic_energy_and_motion": "La 90%"}, {"frequency_cm-1": 104, "symmetry": "B2", "allowed_in": "Raman and infrared", "gruneisen_parameter": 1.0, "slope_cm-1_per_GPa": 1.0, "kinetic_energy_and_motion": "La 81%, Ta 17%"}, {"frequency_cm-1": 131, "symmetry": "A1", "allowed_in": "Raman and infrared", "gruneisen_parameter": 0.6, "slope_cm-1_per_GPa": 0.8, "kinetic_energy_and_motion": "Ta 73%"}, {"frequency_cm-1": 136, "symmetry": "B2", "allowed_in": "Raman and infrared", "gruneisen_parameter": 0.6, "slope_cm-1_per_GPa": 0.8, "kinetic_energy_and_motion": "Ta 58%, La 30%"}, {"frequency_cm-1": 150, "symmetry": "A1", "allowed_in": "Raman and infrared", "gruneisen_parameter": 1.5, "slope_cm-1_per_GPa": 2.1, "kinetic_energy_and_motion": "La 52%, Ta 38%"}, {"frequency_cm-1": 158, "symmetry": "B2", "allowed_in": "Raman and infrared", "gruneisen_parameter": 0.1, "slope_cm-1_per_GPa": 0.1, "kinetic_energy_and_motion": "La 48%, Ta 44%"}, {"frequency_cm-1": 162, "symmetry": "B1", "allowed_in": "Raman and infrared", "gruneisen_parameter": 0.8, "slope_cm-1_per_GPa": 1.2, "kinetic_energy_and_motion": "La 55%, Ta 25%"}, {"frequency_cm-1": 176, "symmetry": "A2", "allowed_in": "Raman", "gruneisen_parameter": 1.07, "slope_cm-1_per_GPa": 1.7, "kinetic_energy_and_motion": "Ta 60%, La 28%"}, {"frequency_cm-1": 192, "symmetry": "A2", "allowed_in": "Raman", "gruneisen_parameter": 0.67, "slope_cm-1_per_GPa": 1.2, "kinetic_energy_and_motion": "Mg 63%, N 35%"}, {"frequency_cm-1": 250, "symmetry": "B1", "allowed_in": "Raman and infrared", "gruneisen_parameter": 1.6, "slope_cm-1_per_GPa": 3.6, "kinetic_energy_and_motion": "Mg 77%"}, {"frequency_cm-1": 253, "symmetry": "A2", "allowed_in": "Raman", "gruneisen_parameter": 0.73, "slope_cm-1_per_GPa": 1.7, "kinetic_energy_and_motion": "Mg 79%, N 19%"}, {"frequency_cm-1": 269, "symmetry": "B2", "allowed_in": "Raman and infrared", "gruneisen_parameter": 0.92, "slope_cm-1_per_GPa": 2.2, "kinetic_energy_and_motion": "N 48%, Mg 47%"}, {"frequency_cm-1": 272, "symmetry": "A1", "allowed_in": "Raman and infrared", "gruneisen_parameter": 0.59, "slope_cm-1_per_GPa": 1.4, "kinetic_energy_and_motion": "Mg 67%, Ta 17%"}, {"frequency_cm-1": 273, "symmetry": "B1", "allowed_in": "Raman and infrared", "gruneisen_parameter": 0.55, "slope_cm-1_per_GPa": 1.4, "kinetic_energy_and_motion": "Mg 63%, N 18%, Ta 16%"}, {"frequency_cm-1": 299, "symmetry": "A1", "allowed_in": "Raman and infrared", "gruneisen_parameter": 0.61, "slope_cm-1_per_GPa": 1.7, "kinetic_energy_and_motion": "N 45%, Mg 40%"}, {"frequency_cm-1": 308, "symmetry": "B2", "allowed_in": "Raman and infrared", "gruneisen_parameter": 2.15, "slope_cm-1_per_GPa": 6.0, "kinetic_energy_and_motion": "Mg 60%, N 34%"}, {"frequency_cm-1": 309, "symmetry": "A2", "allowed_in": "Raman", "gruneisen_parameter": 1.49, "slope_cm-1_per_GPa": 4.2, "kinetic_energy_and_motion": "Mg 91%"}, {"frequency_cm-1": 312, "symmetry": "A1", "allowed_in": "Raman and infrared", "gruneisen_parameter": 2.1, "slope_cm-1_per_GPa": 6.0, "kinetic_energy_and_motion": "Mg 93%"}, {"frequency_cm-1": 328, "symmetry": "B1", "allowed_in": "Raman and infrared", "gruneisen_parameter": 0.94, "slope_cm-1_per_GPa": 2.8, "kinetic_energy_and_motion": "Mg 84%"}, {"frequency_cm-1": 329, "symmetry": "B2", "allowed_in": "Raman and infrared", "gruneisen_parameter": 0.85, "slope_cm-1_per_GPa": 2.5, "kinetic_energy_and_motion": "Mg 82%"}, {"frequency_cm-1": 347, "symmetry": "A1", "allowed_in": "Raman and infrared", "gruneisen_parameter": 0.98, "slope_cm-1_per_GPa": 3.1, "kinetic_energy_and_motion": "N 65%, Mg 34%"}, {"frequency_cm-1": 372, "symmetry": "B2", "allowed_in": "Raman and infrared", "gruneisen_parameter": 0.95, "slope_cm-1_per_GPa": 3.2, "kinetic_energy_and_motion": "Mg 66%, N 29%"}, {"frequency_cm-1": 378, "symmetry": "A2", "allowed_in": "Raman", "gruneisen_parameter": 1.49, "slope_cm-1_per_GPa": 5.1, "kinetic_energy_and_motion": "N 83%"}, {"frequency_cm-1": 384, "symmetry": "B1", "allowed_in": "Raman and infrared", "gruneisen_parameter": 2.28, "slope_cm-1_per_GPa": 8.0, "kinetic_energy_and_motion": "N 83%, Mg 17%"}, {"frequency_cm-1": 387, "symmetry": "A2", "allowed_in": "Raman", "gruneisen_parameter": 2.47, "slope_cm-1_per_GPa": 8.7, "kinetic_energy_and_motion": "N 71%, Mg 28%"}, {"frequency_cm-1": 405, "symmetry": "B2", "allowed_in": "Raman and infrared", "gruneisen_parameter": 0.11, "slope_cm-1_per_GPa": 0.4, "kinetic_energy_and_motion": "N 91%"}, {"frequency_cm-1": 408, "symmetry": "A1", "allowed_in": "Raman and infrared", "gruneisen_parameter": 0.4, "slope_cm-1_per_GPa": 1.5, "kinetic_energy_and_motion": "N 77%, Mg 22%"}, {"frequency_cm-1": 411, "symmetry": "B1", "allowed_in": "Raman and infrared", "gruneisen_parameter": 1.76, "slope_cm-1_per_GPa": 6.5, "kinetic_energy_and_motion": "N 86%"}, {"frequency_cm-1": 469, "symmetry": "B1", "allowed_in": "Raman and infrared", "gruneisen_parameter": 1.63, "slope_cm-1_per_GPa": 6.9, "kinetic_energy_and_motion": "N 87%"}, {"frequency_cm-1": 472, "symmetry": "A1", "allowed_in": "Raman and infrared", "gruneisen_parameter": 1.42, "slope_cm-1_per_GPa": 6.1, "kinetic_energy_and_motion": "N 79%, Mg 19%"}, {"frequency_cm-1": 481, "symmetry": "A2", "allowed_in": "Raman", "gruneisen_parameter": 1.58, "slope_cm-1_per_GPa": 6.9, "kinetic_energy_and_motion": "N 89%"}, {"frequency_cm-1": 498, "symmetry": "B2", "allowed_in": "Raman and infrared", "gruneisen_parameter": 1.41, "slope_cm-1_per_GPa": 6.4, "kinetic_energy_and_motion": "N 81%, Mg 16%"}, {"frequency_cm-1": 502, "symmetry": "B1", "allowed_in": "Raman and infrared", "gruneisen_parameter": 1.55, "slope_cm-1_per_GPa": 7.0, "kinetic_energy_and_motion": "N 86%"}, {"frequency_cm-1": 503, "symmetry": "A2", "allowed_in": "Raman", "gruneisen_parameter": 1.7, "slope_cm-1_per_GPa": 7.8, "kinetic_energy_and_motion": "N 82%, Mg 17%"}, {"frequency_cm-1": 514, "symmetry": "B2", "allowed_in": "Raman and infrared", "gruneisen_parameter": 0.77, "slope_cm-1_per_GPa": 3.6, "kinetic_energy_and_motion": "N 93%"}, {"frequency_cm-1": 514, "symmetry": "A1", "allowed_in": "Raman and infrared", "gruneisen_parameter": 0.72, "slope_cm-1_per_GPa": 3.4, "kinetic_energy_and_motion": "N 94%"}, {"frequency_cm-1": 626, "symmetry": "A1", "allowed_in": "Raman and infrared", "gruneisen_parameter": 1.13, "slope_cm-1_per_GPa": 6.4, "kinetic_energy_and_motion": "N 92%; stretches Ta–N"}, {"frequency_cm-1": 650, "symmetry": "A1", "allowed_in": "Raman and infrared", "gruneisen_parameter": 0.71, "slope_cm-1_per_GPa": 4.2, "kinetic_energy_and_motion": "N 93%; stretches Ta–N"}, {"frequency_cm-1": 659, "symmetry": "B1", "allowed_in": "Raman and infrared", "gruneisen_parameter": 0.99, "slope_cm-1_per_GPa": 5.9, "kinetic_energy_and_motion": "N 92%; stretches Ta–N"}, {"frequency_cm-1": 659, "symmetry": "B2", "allowed_in": "Raman and infrared", "gruneisen_parameter": 0.89, "slope_cm-1_per_GPa": 5.3, "kinetic_energy_and_motion": "N 94%; stretches Ta–N"}, {"frequency_cm-1": 694, "symmetry": "A2", "allowed_in": "Raman", "gruneisen_parameter": 0.9, "slope_cm-1_per_GPa": 5.6, "kinetic_energy_and_motion": "N 92%; stretches Ta–N"}, {"frequency_cm-1": 700, "symmetry": "B2", "allowed_in": "Raman and infrared", "gruneisen_parameter": 0.65, "slope_cm-1_per_GPa": 4.2, "kinetic_energy_and_motion": "N 94%; stretches Ta–N"}, {"frequency_cm-1": 823, "symmetry": "A1", "allowed_in": "Raman and infrared", "gruneisen_parameter": 0.63, "slope_cm-1_per_GPa": 4.7, "kinetic_energy_and_motion": "N 100%; stretches Ta–N"}, {"frequency_cm-1": 839, "symmetry": "B2", "allowed_in": "Raman and infrared", "gruneisen_parameter": 0.72, "slope_cm-1_per_GPa": 5.5, "kinetic_energy_and_motion": "N 98%; stretches Ta–N"}], "bulk_modulus_GPa": 110, "percent_change_of_axes_for_1_percent_of_volume": {"a": 0.01, "b": 0.61, "c": 0.38}}, "structure": {"cell": {"a": 7.399, "b": 5.925, "c": 5.478}, "sites": [["La", "2a", 0, 0.1785, 0], ["Mg", "4b", 0.2493, 0.3316, 0.4849], ["Ta", "2a", 0, 0.8061, 0.4801], ["N", "2a", 0, 0.1348, 0.5342], ["N", "2a", 0, 0.7853, 0.1264], ["N", "4b", 0.2159, 0.6612, 0.6066]], "relaxed_in": "r²SCAN", "starting_structure": "a calculated one from the Alexandria database"}, "ground_state": {"method": "r²SCAN", "program": "dft", "energy_above_hull_meV_per_atom": 15, "magnetic_order": "none"}, "notes_on_the_results": {"notes": ["A separate calculation of its harmonic spectrum, by frozen waves, found no imaginary mode at its own wavevectors."]}, "run_times": {"this_property": ["r²SCAN relaxation in a fixed cell, 8 runs (16 atoms, 160 k-points): from 10 s (2 steps) to 31 s (5 steps) on 16 vCPUs (AMD EPYC), summing to 2.7 min.", "r²SCAN DFPT Γ-point phonons with their ground state, 3 runs (16 atoms, 36 k-points): 16 to 36 s each on 16 vCPUs, summing to 77 s.", "Together these used 63 vCPU-minutes."]}}